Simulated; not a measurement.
{"material": "amorphous Sb₁₆Te₄₄Se₄₀", "family": "selector and phase-change alloys", "design": {"base": "Te", "second": "Sb", "second_percent": 16, "third": "Se", "third_percent": 40, "fourth": null, "fourth_percent": 0}, "nominal_atomic_percent": {"Sb": 16.0, "Se": 40.0, "Te": 44.0}, "method": "One cell of this glass. A learned potential (a NEP) made a melt of about 100 atoms at 1400 K. The DFT code then cooled it on r²SCAN+rVV10's own forces, from 1200 to 300 K at 14 K/ps under 0.3 GPa, at Γ, with large-core PAW datasets, a cutoff of 300 eV, a smearing of 0.15 eV, steps of 10 fs and a loose convergence of the electrons. It then relaxed the atoms and the volume at 0 K, with its usual datasets. One cell's values scatter about the glass's. The load was chosen to bring six trial glasses near their measured densities when a learned potential cooled them. So fast a quench leaves more disorder than a real glass has, and the composition may really crystallise or unmix. The DFT code calculated the cells in r²SCAN+rVV10 at Γ, without spin. A cell counts as relaxed if no force is over 0.15 eV/Å. A learned potential proposes how the ions follow a strain or a field, and directions in which it slides are pinned. That can leave one cell's modulus a fifth too high. The moduli are Voigt's averages, an upper bound. Neighbours are counted within 0.4 Å of the sum of their covalent radii but not across four-membered rings, and their means are over the atoms. The mean bond length averages each kind of bond's median. The formation energy is from the elements' crystals, in the same build and at the same cutoff but on their own k-meshes, with no correction. The electrons' responses are plain r²SCAN's. ε∞ and the Born charges are by perturbation theory, on a shifted 2×2×2 mesh. The spectrum is the DFT code's, of independent electrons on a 2×2×2 mesh, with the empty bands raised by HSE06's shift. Tauc's line is fitted where α is 100,000 to 400,000 per cm. The index is at 1550 nm, from that spectrum alone. The index leaves out the defects' absorption, below the Tauc gap or under 0.25 eV in r²SCAN. From that cut up to the foot of the range of Tauc's fit, or to 0.2 eV above the cut if that is higher, ε₂ is capped by a curve of Tauc's form, (1 − cut/E)², which is scaled to meet the spectrum there, so that ε₂ falls to zero with no step. That shape is a choice. The cut, and the share of ε₂ that the cap keeps, are the whole glass's. A nearly gapless cell's index can be a fifth from the others'. In plain r²SCAN this cell's gap is 0.37 eV at Γ, but 0.17 eV on the spectrum's mesh, so a gap at Γ overstates its band gap.", "check_against_measurements": "None of these values has been checked against measurements.", "atoms_in_the_cell": {"Sb": 16, "Se": 40, "Te": 44}, "density_g_per_cm3": 5.279, "youngs_modulus_gpa": null, "mean_coordination": 2.26, "mean_bond_length_angstrom": 2.666, "formation_energy_ev_per_atom": -0.0, "refractive_index": 3.886, "tauc_gap_ev": null, "bulk_modulus_gpa": null, "shear_modulus_gpa": null, "hse06_gap_between_levels_at_gamma_ev": 0.572, "failures": ["It gave no response to a field. Its gap in r²SCAN is under 0.25 eV, at Γ or on a 2×2×2 mesh, which is too narrow for a response to a field."], "structure_relaxed_by_dft": {"cubic_cell_side_angstrom": 14.996, "positions_angstrom": {"Sb": [[7.678, 8.553, 0.951], [9.937, 0.354, 12.4], [11.551, 0.733, 6.324], [9.816, 4.587, 3.729], [14.347, 8.232, 12.982], [7.509, 10.349, 10.874], [0.63, 8.141, 5.384], [10.879, 10.544, 14.12], [3.916, 12.217, 11.03], [13.709, 2.012, 11.273], [10.903, 4.339, 10.614], [8.777, 3.841, 7.491], [14.144, 0.027, 14.317], [5.229, 0.484, 11.178], [10.721, 6.435, 14.094], [6.843, 10.556, 5.782]], "Se": [[4.991, 13.678, 12.959], [14.191, 6.034, 14.532], [9.085, 12.039, 2.508], [13.309, 7.087, 5.895], [8.617, 5.689, 1.135], [11.935, 7.117, 11.706], [9.013, 8.425, 13.594], [12.059, 13.304, 5.266], [3.684, 2.921, 1.402], [6.309, 10.722, 14.793], [6.082, 12.013, 9.476], [3.288, 14.37, 9.714], [14.594, 10.148, 3.971], [8.96, 0.401, 6.208], [9.376, 5.816, 9.127], [0.647, 0.631, 12.312], [10.48, 14.577, 14.793], [9.708, 2.239, 9.544], [14.225, 2.067, 8.109], [0.096, 4.267, 11.148], [5.447, 7.42, 0.402], [12.919, 9.042, 0.031], [9.122, 11.686, 5.237], [5.704, 12.837, 6.281], [8.736, 13.029, 12.024], [5.611, 9.895, 12.708], [10.987, 3.902, 6.064], [10.924, 10.682, 1.798], [4.475, 6.813, 3.909], [6.396, 8.281, 9.665], [9.658, 7.915, 6.515], [4.023, 2.44, 12.416], [12.57, 2.111, 13.635], [14.78, 11.768, 12.039], [2.616, 11.972, 6.097], [6.078, 10.399, 3.255], [7.708, 1.71, 12.805], [0.787, 7.246, 2.87], [9.557, 4.479, 12.847], [3.926, 3.672, 10.403]], "Te": [[8.768, 1.163, 3.769], [12.475, 8.297, 8.178], [5.095, 0.873, 0.718], [0.847, 4.419, 13.56], [0.131, 12.165, 5.508], [1.395, 12.576, 13.856], [3.144, 7.737, 9.894], [12.757, 12.209, 8.647], [1.679, 1.314, 1.076], [12.611, 12.989, 12.937], [0.295, 7.469, 9.537], [1.351, 14.54, 3.202], [3.79, 9.245, 3.56], [8.485, 12.765, 14.7], [13.1, 1.596, 2.972], [6.343, 4.453, 10.069], [7.724, 6.301, 5.748], [5.546, 13.788, 3.866], [2.741, 12.369, 2.193], [4.688, 1.147, 4.92], [11.53, 14.691, 9.041], [7.608, 1.969, 0.364], [14.034, 4.433, 6.886], [2.33, 3.68, 4.568], [9.465, 11.204, 8.002], [6.43, 6.705, 11.696], [1.754, 5.052, 6.945], [0.375, 4.752, 2.967], [0.057, 9.88, 8.191], [11.408, 3.309, 1.717], [8.822, 13.602, 9.047], [0.649, 0.176, 7.023], [2.099, 8.546, 14.174], [11.515, 9.513, 10.88], [4.991, 6.637, 6.385], [11.412, 14.253, 2.994], [6.347, 4.968, 0.071], [6.657, 2.956, 4.086], [11.404, 6.746, 2.894], [0.535, 11.046, 1.097], [3.114, 6.605, 12.52], [2.949, 10.5, 8.264], [10.223, 8.93, 4.227], [0.18, 13.621, 9.266]]}}, "notes_on_the_results": {"why_null": "Values of tauc_gap_ev that aren't known to be sound are left out. Values of youngs_modulus_gpa, bulk_modulus_gpa and shear_modulus_gpa that aren't known to be sound are left out."}, "run_times": ["melt and quench on a learned NEP in LAMMPS, and an anneal on PET-MAD-S 1.6, of which only 4 hot melts are used here, 6 runs (100 atoms): 721 to 1,204 s each on 4 vCPUs (AMD EPYC, Intel Xeon).", "r²SCAN+rVV10 dynamics in the DFT code, for one of a quench's four stages, 16 runs (100 atoms): 164 to 312 s each on one H100.", "r²SCAN+rVV10 relaxation, 4 runs (100 atoms): 186 to 720 s each on 8 vCPUs (AMD EPYC, Intel Xeon).", "r²SCAN optical spectrum and HSE06 levels in the DFT code, 4 runs (100 atoms): 125 to 385 s each on 16 vCPUs (AMD EPYC, Intel Xeon).", "r²SCAN+rVV10 elastic constants in the DFT code, with the ions' moves proposed by the learned potential PET-MAD-S 1.6, 4 runs (100 atoms): 268 to 476 s each on 16 vCPUs (AMD EPYC, Intel Xeon).", "r²SCAN response to a field in the DFT code, 3 runs (100 atoms): 23 to 24 s each on one H100.", "r²SCAN+rVV10 force constants in the DFT code, along moves proposed by the learned potential PET-MAD-S 1.6, 2 runs (100 atoms): 150 to 173 s each on 16 vCPUs (AMD EPYC).", "r²SCAN+rVV10 force constants in the DFT code, with no result: 132 s on 16 vCPUs (AMD EPYC)."]}